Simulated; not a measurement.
{"formula": "Sr3Ga10TiO20", "space_group": "C2/m", "property": "band gap", "method": {"name": "HSE06, without phonons or spin–orbit coupling, but for the values that name the coupling", "program": "dft"}, "notes": ["HSE06's band edges were sought on its k-mesh, at points where the ground state's bands lie at or near their edges, and where its own levels pointed to a narrower gap. So a place that symmetry doesn't fix is usually taken from those bands, and is only rough.", "Coordinates of k are in the reciprocal axes of the conventional cell."], "structure": {"cell": {"a": 15.501, "b": 11.679, "c": 5.099, "beta": 108.52}, "sites": [["Sr", "2a", 0, 0, 0], ["Sr", "4i", 0.2774, 0, 0.2846], ["Ga", "4h", 0, 0.3653, 0.5], ["Ga", "8j", 0.1399, 0.2829, 0.1663], ["Ga", "8j", 0.1424, 0.1355, 0.6523], ["Ti", "2b", 0, 0.5, 0], ["O", "4i", 0.0936, 0, 0.4957], ["O", "4i", 0.4338, 0, 0.6112], ["O", "8j", 0.0751, 0.3818, 0.8924], ["O", "8j", 0.0798, 0.2521, 0.4225], ["O", "8j", 0.1423, 0.1397, 0.0131], ["O", "8j", 0.2407, 0.3636, 0.3529]], "relaxed_in": "r²SCAN", "starting_structure": "a calculated one from the Materials Project"}, "values": {"band_gap_eV": 4.58, "gap_type": "indirect, but nearly direct", "valence_top_at": "near k = (1.26, 0, −0.37)", "conduction_bottom_at": "Γ", "least_direct_gap_eV": 4.61, "least_direct_gap_at": "Γ", "band_gap_with_spin_orbit_eV": 4.58}, "ground_state": {"method": "r²SCAN", "program": "dft", "energy_above_hull_meV_per_atom": 15, "band_gap_eV": 3.41, "magnetic_order": "none"}, "notes_on_the_results": {"notes": ["Spin–orbit coupling doesn't change the gap in r²SCAN on this structure, and so is taken not to change HSE06's."], "on_the_method": {"known_error": "In our tests on 35 oxides of early transition metals to which it gave over 4 eV, HSE06's gap was always wider than the measured one, mostly an edge of absorption, by 1.0 eV on average."}}, "run_times": {"this_property": ["HSE06 single point with band energies (34 atoms, 18 k-points, bands at 7 k-points): 41 s on 16 vCPUs (AMD EPYC).", "r²SCAN+SOC single point with band energies (34 atoms, 24 k-points, with a search for the band edges over many further k-points): 37 s on 16 vCPUs (AMD EPYC).", "Together these used 21 vCPU-minutes.", "Of these, the runs added for a study of the band edges with spin–orbit coupling (methods run: r²SCAN+SOC) used 9.9 vCPU-minutes.", "A calculation may also rest on runs that weren't added for it."]}}